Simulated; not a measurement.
{"formula": "Fe5Pt", "space_group": "Cmmm", "property": "Bader charges", "method": {"name": "r²SCAN, with Bader's analysis of the density", "program": "our DFT code", "known_error": "In our tests on over 100 crystals, our DFT code's and VASP's mean charges of an element differed by 0.01 e in the median, and by about 0.3 e at most, in perchlorates, where our DFT code's match a calculation with all the electrons."}, "notes": ["A Bader charge is not an oxidation state: in a salt it's usually smaller, and in an alloy it also counts how the atoms share the space.", "Our own script averages the atoms' charges, and gives any maximum of the density on a bond between two like atoms of a non-metal or metalloid to those atoms.", "Electrons between the atoms, as in an electride, count as an atom's unless the density has a maximum there.", "The values leave out spin–orbit coupling.", "The remaining notes are on the crystal's structure and ground state.", "r²SCAN can give a metal moments that are too large, or that the real one lacks, and can choose the wrong order."], "structure": {"cell": {"a": 4.123, "b": 8.865, "c": 4.116}, "sites": [["Fe", "2a", 0, 0, 0], ["Fe", "4i", 0, 0.3279, 0], ["Fe", "4j", 0, 0.17, 0.5], ["Pt", "2c", 0.5, 0, 0.5]], "relaxed_in": "r²SCAN", "starting_structure": "a calculated one from the Alexandria database"}, "values": {"mean_charges_e": {"Fe": 0.25, "Pt": -1.27}, "mean_basin_volumes_Å3": {"Fe": 11.3, "Pt": 18.9}}, "ground_state": {"method": "r²SCAN", "program": "our DFT code", "energy_above_hull_meV_per_atom": 0, "magnetic_order": "ferromagnetic"}, "run_times": {"this_property": ["Our DFT code, r²SCAN single point with Bader charges (6 atoms, 1,152 k-points, spin-polarised): 74 s on 4 vCPUs (AMD EPYC)."]}}